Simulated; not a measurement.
{"formula": "Sr2IrO4", "space_group": "I4_1/acd", "property": "vacancy", "of": {"defect": "O vacancy", "site": ["O", "16f", 0.1963, 0.4463, 0.125], "charge": 0}, "method": {"name": "r²SCAN supercell, relaxed in a fixed cell", "program": "dft", "known_error": "In 25 pure metals the vacancy's energy was 0.3 eV from the measured one on average and up to 1.1 eV off, and O's in twelve oxides 0.8 eV and up to 1.9; no alloy or metallic compound was checked, and of magnetic compounds only two oxides, whose O vacancies were 0.3 and 0.9 eV too high."}, "notes": ["It is in a ferromagnetic supercell of 112 atoms that repeats every 10.9 Å.", "In the compound the chemical potential of O is at most its element's, and wherever it is lower, the vacancy costs less by as much.", "An element's sites are numbered in the order in which the structure lists them.", "The values leave out spin–orbit coupling.", "The remaining notes are on the crystal's structure and ground state.", "Without a U, r²SCAN can turn an insulating oxide or halide with moments into a metal.", "The magnetic orders were compared without spin–orbit coupling, which is strong on Ir, and can change which is lowest.", "r²SCAN can give a metal moments that are too large, or that the real one lacks, and can choose the wrong order."], "caution": "The crystal's structure or ground state is in some doubt; see the notes after the results.", "values": {"formation_energy_with_its_atom_put_in_its_element_eV": 3.19, "the_same_with_no_atom_moved_eV": 3.87, "element_as": "O₂ molecules", "change_of_net_moment_muB": 0.2}, "structure": {"origin_choice": 2, "cell": {"a": 5.475, "c": 25.923}, "sites": [["Sr", "16d", 0, 0.25, 0.0504], ["Ir", "8a", 0, 0.25, 0.375], ["O", "16d", 0, 0.25, 0.2952], ["O", "16f", 0.1963, 0.4463, 0.125]], "relaxed_in": "r²SCAN", "starting_structure": "a measured one from the Crystallography Open Database"}, "ground_state": {"method": "r²SCAN", "program": "dft", "energy_above_hull_meV_per_atom": 7, "magnetic_order": "ferromagnetic", "kind_of_order_is_decided_in_this_method": false}, "notes_on_the_results": {"notes": ["Of the sites that DFT relaxed, the cheapest is O2.", "Relaxing moves the nearest atoms: 2 Ir by 0.28 Å inwards on average. The only distance that shortens by 0.4 Å or more, to under 3.6 Å, is Ir–Ir, from 3.87 to 3.29 Å.", "A learned potential (PET-OMat) gave DFT its first guess, and found no other low minimum by pushing the atoms around this vacancy. A further site was relaxed only with that potential, which puts O1 higher, though it can misrank them.", "The remaining notes are on the crystal's structure and ground state.", "The magnetic order is undecided, since the lowest states are too close to rank with confidence.", "The Ir ions lie on a symmetry axis and, by a rough count from the net moment, may have their d level partly filled. Uniform strains that split it led to no clearly lower state, but no run started from a Jahn–Teller distortion that alternates from ion to ion. So r²SCAN could have missed a gap that needs such a distortion, or an order of the orbitals or charges.", "The ground state's Fermi level lies about 0.7 eV below a gap of about 0.8 eV, with 4 holes between them for every 28 atoms.", "Spin–orbit coupling takes the ground state's largest spin moment from 0.46 to 0.09 μB."]}, "run_times": {"this_property": ["Choice of a supercell: 2 s on 16 vCPUs (AMD EPYC).", "The learned potential PET-OMat, relaxations of a supercell with a vacancy (111 atoms, 2 defect positions): 83 s on 16 vCPUs (AMD EPYC).", "r²SCAN relaxation in a fixed cell, 2 runs (12 k-points, spin-polarised): 4.4 min (112 atoms, 5 steps) and 5.8 min (111 atoms, 7 steps) on 16 vCPUs (AMD EPYC).", "r²SCAN single point, 2 runs (spin-polarised): 78 s (28 atoms, 384 k-points) and 2.9 min (111 atoms, 12 k-points) on 16 vCPUs (AMD EPYC).", "r²SCAN single point (28 atoms, 48 k-points, spin-polarised): 46 s on 4 vCPUs (AMD EPYC).", "r²SCAN single point (111 atoms, 96 k-points, spin-polarised): 10 min on 32 vCPUs (AMD EPYC).", "Together these used 9.7 vCPU-hours.", "Its runs, timed or not, include those on the perfect crystal, but not any shared ones behind its element's energy."]}}